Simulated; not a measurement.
{"formula": "SrGe2O5", "space_group": "P-1", "property": "electronic permittivity and Born charges", "method": {"name": "HSE06 perturbation theory, with the ions held, on the structure from r²SCAN", "program": "dft", "known_error": "In our tests of HSE06 on 19 crystals without moments, the electronic permittivity was typically 2% from the measured one, and at worst 35% too low."}, "notes": ["Those differ slightly, which adds to the error of any difference between the runs, and can by itself fail a check.", "The indices and the reflectance, at normal incidence, hold well below the gap and above the vibrations, and the polarisability is by Clausius and Mossotti's relation. A single permittivity is a mean over directions, and the single index and the reflectance follow from the mean electronic permittivity. The principal indices are listed lowest first, and the birefringence is their spread.", "Tensors have x along a and y in the plane of a and b, and a Born tensor is that of the atom at its site's listed position, with a row for each direction of the field. An element's sites are numbered in the structure's order.", "The structure's stability wasn't tested in HSE06.", "The remaining notes are on the crystal's structure and ground state.", "The gap in r²SCAN is typically 20 to 30% too narrow, by our tests."], "caution": "Some of these results are doubtful; see the notes after them.", "values": {"electronic_permittivity": 3.44, "refractive_index": 1.86, "principal_refractive_indices": [1.825, 1.864, 1.877], "birefringence": 0.051, "reflectance_below_the_gap": 0.09, "electronic_polarisability_Å3_per_formula_unit": 10.3, "electronic_permittivity_tensor": [[3.44, -0.08, 0.05], [-0.08, 3.42, 0.02], [0.05, 0.02, 3.46]], "born_charges_e": [{"site": "Sr", "mean": 2.51, "tensor": [[2.64, -0.06, 0.09], [-0.07, 2.57, 0.04], [0.04, 0.03, 2.34]]}, {"site": "Ge1", "mean": 4.37, "tensor": [[4.85, 0.05, -0.18], [0.14, 3.9, -0.02], [0.32, 0.16, 4.38]]}, {"site": "Ge2", "mean": 4.39, "tensor": [[3.9, -0.22, -0.06], [-0.13, 4.78, -0.29], [0.36, 0.41, 4.49]]}, {"site": "Ge3", "mean": 3.33, "tensor": [[3.38, -0.2, 0.29], [-0.27, 3.35, 0.33], [-0.09, -0.09, 3.27]]}, {"site": "O1", "mean": -2.08, "tensor": [[-1.79, 0.14, 0.31], [0.14, -1.74, 0.48], [0.22, 0.39, -2.7]]}, {"site": "O2", "mean": -2.04, "tensor": [[-2.4, 0.18, 0.47], [0.18, -1.83, -0.19], [0.46, -0.17, -1.9]]}, {"site": "O3", "mean": -2.01, "tensor": [[-1.62, -0.08, -0.18], [0, -2.72, -0.56], [-0.12, -0.63, -1.71]]}, {"site": "O4", "mean": -2.04, "tensor": [[-1.98, 0.39, -0.28], [0.37, -2.21, 0.36], [-0.28, 0.4, -1.92]]}, {"site": "O5", "mean": -2.06, "tensor": [[-2.61, -0.29, -0.59], [-0.36, -1.76, -0.3], [-0.56, -0.22, -1.82]]}]}, "structure": {"cell": {"a": 5.565, "b": 5.632, "c": 6.936, "alpha": 105.64, "beta": 101.31, "gamma": 106.67}, "sites": [["Sr", "2i", 0.3459, 0.6777, 0.2216], ["Ge", "1a", 0, 0, 0], ["Ge", "1b", 0, 0, 0.5], ["Ge", "2i", 0.3018, 0.6818, 0.7314], ["O", "2i", 0.0385, 0.9141, 0.2362], ["O", "2i", 0.0797, 0.695, 0.8798], ["O", "2i", 0.2444, 0.3592, 0.5698], ["O", "2i", 0.2899, 0.8852, 0.5803], ["O", "2i", 0.3885, 0.2244, 0.0834]], "relaxed_in": "r²SCAN", "starting_structure": "a guess, made by putting other elements into another crystal's structure, and relaxing or resizing it with learned potentials"}, "ground_state": {"method": "r²SCAN", "program": "dft", "energy_above_hull_meV_per_atom": 10, "magnetic_order": "none"}, "notes_on_the_results": {"notes": ["The field's k-mesh was a little too coarse. So HSE06's response is corrected by two thirds of the change that r²SCAN shows from that mesh to a converged one, since HSE06's electronic permittivity changed by about that share in our tests. Uncorrected, the mean electronic permittivity is 3.42."]}, "run_times": {"this_property": ["HSE06 single point (16 atoms, 18 k-points): 12 s on 16 vCPUs (AMD EPYC).", "HSE06 DFPT permittivity and Born charges with their ground state (16 atoms, 18 k-points): 5.5 min on 16 vCPUs (AMD EPYC).", "r²SCAN DFPT permittivity and Born charges with their ground state (16 atoms, 18 k-points): 53 s on 16 vCPUs (AMD EPYC).", "r²SCAN DFPT permittivity and Born charges with their ground state (16 atoms, 48 k-points, further k-points of its own for the field's response): 23 s on 16 vCPUs (AMD EPYC).", "Together these used 1.8 vCPU-hours."]}}